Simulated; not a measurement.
{"formula": "C15H13Cl3EuN3O", "space_group": "P-1", "property": "magnetic ordering temperature, exchange couplings and magnons", "method": {"name": "r²SCAN+U (U = 5.4 eV on Eu) linear response, with a classical Monte Carlo", "program": "The DFT code and UppASD 6.0.2", "known_error": "Our tests had too few crystals with such spins to give its error."}, "notes": ["These values belong to the calculated collinear order, which may well not be the real one, and another order would have others.", "The spins are turned slightly, with all the electrons free to relax, and the energy is mapped on E = −Σ J e·e over pairs of unit vectors, so a positive J favours parallel spins.", "The response is on a k-mesh of 27 points, with 732 empty bands and a smearing of 0.05 eV.", "The Curie–Weiss temperature is much rougher than an ordering temperature, and can have the wrong sign where couplings compete.", "With the same couplings, quantum spins S would have mean-field and Curie–Weiss temperatures (S + 1)/S times as large as these classical ones.", "The model leaves out the spins' dipolar energy, which matters where they order at a few kelvin.", "With a U the couplings and magnons may still be too strong. Classical spins order too low, which can hide that in the temperature.", "The remaining notes are on the crystal's structure and ground state.", "r²SCAN puts Eu's filled 4f levels too high, which narrows the gap of a compound of divalent Eu or closes it, and its volume can be 5% too small. It also binds trivalent Eu too weakly, by about 0.6 eV for each Eu atom beyond its usual error, in our test against measurement.", "Beside the open 4f shell of trivalent Ce, Eu or Yb, the gap in r²SCAN+rVV10 usually opens at the 4f levels, and was 4 to 8 times too narrow in our tests on five oxides.", "r²SCAN+rVV10 can choose the wrong magnetic order, or give one to a crystal that really has none."], "caution": "Some of these results are doubtful; see the notes after them.", "structure": {"cell": {"a": 9.683, "b": 9.816, "c": 10.015, "alpha": 94.79, "beta": 109.42, "gamma": 113.21}, "sites": [["N", "2i", 0.1298, 0.3565, 0.2153], ["N", "2i", 0.2043, 0.7528, 0.8854], ["N", "2i", 0.332, 0.8055, 0.6822], ["H", "2i", 0.0414, 0.9196, 0.394], ["H", "2i", 0.0456, 0.3018, 0.8548], ["H", "2i", 0.168, 1.0329, 0.5395], ["H", "2i", 0.161, 0.6819, 0.1962], ["H", "2i", 0.2038, 0.0441, 0.2218], ["H", "2i", 0.3031, 0.8092, 0.4704], ["H", "2i", 0.3108, 0.0883, 0.0299], ["H", "2i", 0.3418, 0.3902, 0.9448], ["H", "2i", 0.3576, 0.4334, 0.3807], ["H", "2i", 0.4004, 0.0982, 0.4788], ["H", "2i", 0.4091, 0.1678, 0.8943], ["H", "2i", 0.4584, 0.7563, 0.2765], ["H", "2i", 0.5069, 0.4694, 0.219], ["Eu", "2i", 0.0296, 0.7275, 0.62], ["C", "2i", 0.0431, 0.3249, 0.0702], ["C", "2i", 0.1169, 0.3336, 0.971], ["C", "2i", 0.1334, 0.7179, 0.9808], ["C", "2i", 0.2217, 0.7173, 0.123], ["C", "2i", 0.2846, 0.3841, 0.0222], ["C", "2i", 0.292, 0.4079, 0.2634], ["C", "2i", 0.3341, 0.0857, 0.2491], ["C", "2i", 0.3655, 0.7935, 0.9294], ["C", "2i", 0.375, 0.4255, 0.1715], ["C", "2i", 0.387, 0.758, 0.1677], ["C", "2i", 0.3922, 0.8316, 0.5795], ["C", "2i", 0.3949, 0.1123, 0.1418], ["C", "2i", 0.437, 0.8308, 0.8205], ["C", "2i", 0.4429, 0.1158, 0.3917], ["C", "2i", 0.4611, 0.7983, 0.071], ["O", "2i", 0.1213, 0.9257, 0.4882], ["Cl", "2i", 0.0044, 0.568, 0.3581], ["Cl", "2i", 0.0859, 1.0005, 0.7818], ["Cl", "2i", 0.2589, 0.2881, 0.5662]], "relaxed_in": "r²SCAN+rVV10", "starting_structure": "a measured one from the Crystallography Open Database"}, "values": {"curie_temperature_K": null}, "ground_state": {"method": "r²SCAN+rVV10", "program": "dft", "energy_above_hull_meV_per_atom": 204, "magnetic_order": "ferromagnetic", "kind_of_order_is_decided_in_this_method": false}, "notes_on_the_results": {"notes": ["None of the figures below is given as a value, since its Eu has the moment of the trivalent ion, whose real orbital moment cancels its spin, so that the real crystal may lack the model's spins on Eu.", "In this calculation it is an insulator. Its spins are Eu 6.00 μB, with what they induce around them.", "The chief couplings in meV, each with the first atom's number of such neighbours: Eu–Eu −0.04 (1 at 4.62 Å).", "All of one atom's couplings add up to: Eu −0.04 meV. The model fades them out between 7 and 14 Å, and each sum is of the faded ones, though the chief couplings are given whole.", "Cooled in UppASD, the model ends in another collinear order, 0.04 meV per spin below this order. In that state the Eu–Eu pairs at 4.62 Å that are parallel in this order have a mean cosine of −1.00, and the Eu–Eu pairs at 9.21 Å that are parallel in this order have a mean cosine of −1.00.", "In a classical Monte Carlo (UppASD) the cooled state orders at 0.02 K, against 0.19 K in mean field. That state isn't the collinear order that was calculated. Couplings from small turns may not hold so far from the calculated order, so they suggest only that turning some spins would lower it. The Curie–Weiss temperature is −0.15 K for these classical spins.", "In our tests this response put near neighbours' couplings up to about 4 meV too far in favour of the order that it started from. With couplings as weak as these, that can decide whether the order is stable, and raise its temperature and its magnons' energies and speeds.", "The remaining notes are on the crystal's structure and ground state.", "Its Eu has a moment of about 6 μB, which marks it as trivalent, or nearly so. The real trivalent ion has no moment in its ground state, since its orbital moment, which is left out here, cancels its spin. r²SCAN+rVV10 also puts its one empty majority-spin 4f level at or just above the Fermi level, which closes any real gap or makes it far too narrow.", "The magnetic order is undecided, since the lowest states are too close to rank with confidence."]}, "run_times": {"this_property": ["r²SCAN+U single point (72 atoms, 3×3×3 k-mesh, spin-polarised, light settings): 41 s on 16 vCPUs (Intel Xeon).", "r²SCAN+U single point with exchange couplings (72 atoms, 3×3×3 k-mesh, spin-polarised): 37 min on 32 vCPUs (Intel Xeon).", "UppASD, classical Heisenberg Monte Carlo temperature scan with the model's ground state (2 spins and 28 couplings per cell, supercells of some thousands of spins): 45 s on 16 vCPUs (AMD EPYC).", "Together these used 20 vCPU-hours."]}}